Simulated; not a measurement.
{"formula": "V6MoMn5", "space_group": "Immm", "property": "magnetocrystalline anisotropy and orbital moments", "method": {"name": "r²SCAN with spin–orbit coupling, in the projected form, by second variation, summed by tetrahedra, without the spins' canting", "program": "dft", "known_error": "On 20 ferromagnetic metals in our tests, given their measured structures and orders, it had the measured easy direction for 16 and the anisotropy constant within a factor of two for 10, but another order can reverse its sign. r²SCAN has no unique form for spins that can tilt. On 60 random magnets with small cells, in the DFT code but with smearing, older PAW data and coarser k-meshes, the spin–orbit part in its multicollinear form, which we trust less, differed from the projected form's by a median of 21%, and had the other sign for 6."}, "notes": ["The anisotropy is for 0 K, and includes the dipolar energy. We haven't tested the orbital moments against measurements.", "The remaining notes are on the crystal's structure and ground state.", "r²SCAN can give a metal moments that are too large, or that the real one lacks, and can choose the wrong order.", "r²SCAN's large moments on V made several metals' volumes over 5% too large in our tests."], "caution": "Some of these results are doubtful; see the notes after them.", "structure": {"cell": {"a": 4.221, "b": 6.003, "c": 12.663}, "sites": [["V", "4g", 0, 0.2521, 0], ["V", "8l", 0, 0.2488, 0.3325], ["Mo", "2b", 0, 0.5, 0.5], ["Mn", "2c", 0.5, 0.5, 0], ["Mn", "4i", 0, 0, 0.1695], ["Mn", "4j", 0.5, 0, 0.3335]], "relaxed_in": "r²SCAN", "starting_structure": "a calculated one from the Alexandria database"}, "values": {"anisotropy_constant_MJ_per_m3": 0.023, "anisotropy_energy_meV_per_magnetic_atom": 0.0021, "easy_axis": "b", "hard_axis": "a", "direction_is_clear_of_the_k_point_error": false, "spin_magnetisation_T": 0.08, "orbital_moments_μB": {"spins along b": {"V1": -0.026, "V2": -0.026, "Mo": -0.004, "Mn1": 0.01, "Mn2": 0.012, "Mn3": 0.01}, "spins along c": {"V1": -0.027, "V2": -0.025, "Mo": -0.003, "Mn1": 0.013, "Mn2": 0.011, "Mn3": 0.011}}}, "ground_state": {"method": "r²SCAN", "program": "dft", "energy_above_hull_meV_per_atom": 15, "magnetic_order": "ferrimagnetic"}, "notes_on_the_results": {"notes": ["In the calculated order, spins are opposed in all of the Mn2–V2 pairs at 2.55 Å and in all of the Mn3–V1 pairs at 2.58 Å. An element's sites are numbered as they come in the structure. The real crystal's pattern can be another.", "Spin–orbit coupling is added to the collinear state by second variation. In r²SCAN the spin moments within atomic spheres are V1 −1.70, V2 −1.80, Mo 0.74, Mn1 2.64, Mn2 2.66, Mn3 2.63 μB. The magnetic atoms are taken to be those of V1, V2, Mn1, Mn2 and Mn3.", "The easiest direction comes out as b. Spins along c cost 0.0021 meV per magnetic atom more, and along a, the hardest, 0.0032. The barrier between the first two is K = 0.0229 MJ/m³, to within about 0.0129 from the k-points and how they are summed. K is too near its error, so which direction is easier isn't settled.", "In meV per magnetic atom, the energy along c less that along b is made of +0.0026 from spin–orbit coupling in second variation with smearing, +0.0007 from removing the smearing and −0.0012 from the dipolar fields between the atoms (without a sample's shape). Half the change in each element's spin–orbit energy is V +0.0008, Mo −0.0038, Mn +0.0055. That splits what two elements cause together equally between them, and would add up to the first part if second order were exact.", "Orbital moments are means over a site's atoms, projected on orthogonalised (Löwdin) atomic orbitals, in second variation, and positive where parallel to the atom's spin.", "The anisotropy field 2|K|/M would be 0.71 T and the hardness 2.09, but no field, magnetic hardness or energy product is given as a value, since K's sign isn't settled.", "The dipolar part is summed over the spin density of the run without spin–orbit coupling. It leaves out each atom's field on itself, taking an atom to be all the points that lie nearest to it. With touching spheres as the atoms, it would be −0.0013 meV per magnetic atom, in place of −0.0012.", "In its projected form, r²SCAN sees the spin density only along the direction that is being tested, so a tilt of the spins away from that direction has no exchange field. Symmetry lets the spins cant when they lie along some of these directions. The projected form leaves out the energy of that canting, which can exceed the whole anisotropy, and reverse its sign.", "The finest k-mesh has 1,944 points. The directions' energies are summed on it by tetrahedra, which have no smearing but converge more slowly with the k-mesh. The density, the spin and orbital moments and the elements' shares have a Gaussian smearing of 0.1 eV. The PAW data and the cutoff, of 528 eV, are the defaults of the DFT code.", "The remaining notes are on the crystal's structure and ground state.", "A non-collinear magnetic order, of which none was calculated, is likely to be lower."]}, "run_times": {"this_property": ["r²SCAN single point (12 atoms, 243 k-points, spin-polarised): 33 s on 4 vCPUs (Intel Xeon).", "NumPy and SciPy, dipolar sum over the spin density: 7 s on 4 vCPUs (Intel Xeon).", "r²SCAN single point with force-theorem magnetic anisotropy, continued from the converged state (12 atoms, 243 k-points, 1,944-point k-mesh for the non-self-consistent bands, spin-polarised): 7.0 min on 4 vCPUs (Intel Xeon).", "Together these used 31 vCPU-minutes."]}}